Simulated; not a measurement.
{"formula": "Ba2MgWO6", "space_group": "Fm-3m", "property": "infrared spectrum", "method": {"name": "r²SCAN, from the harmonic vibrations at Γ and the Born charges", "program": "dft", "known_error": "In our tests of r²SCAN on 200 measured infrared and Raman lines of 41 crystals, half of the frequencies were within 1.6% and nine in ten within 7%, soft ones worst, but no intensity was compared with a measurement."}, "notes": ["By symmetry, the optical modes are A1g + Eg + 2T2g, seen in Raman spectra alone; 4T1u, seen in infrared spectra alone; and T1g + T2u, seen in neither.", "The lines are at their harmonic, transverse frequencies. Stability away from Γ wasn't calculated. Intensities are areas, averaged over directions and for a mole of the formula as it's written. A relative one has the largest as 100, and is null where symmetry forbids the line. Only the main shares of the kinetic energy are given. A line with no motion named may still stretch bonds.", "The values leave out spin–orbit coupling.", "The remaining notes are on the crystal's structure and ground state.", "In a wide-gap oxide of Ti, V, Nb, Ta, Mo or W, the gap in r²SCAN is typically 0 to 15% below the measured edge of absorption, by our tests."], "structure": {"cell": {"a": 8.113}, "sites": [["Ba", "8c", 0.25, 0.25, 0.25], ["Mg", "4a", 0, 0, 0], ["W", "4b", 0.5, 0.5, 0.5], ["O", "24e", 0.262, 0, 0]], "relaxed_in": "r²SCAN", "starting_structure": "a measured one from the Crystallography Open Database"}, "values": {"infrared_active_lines": 4, "strongest_line_cm-1": 285, "its_intensity_km_per_mol": 5860, "total_intensity_km_per_mol": 9616, "highest_polar_longitudinal_frequency_cm-1": 702, "lines": [{"frequency_cm-1": 122, "symmetry": "T2g", "relative_intensity": null, "raman_active": true, "kinetic_energy": "Ba 100%"}, {"frequency_cm-1": 137, "symmetry": "T1u", "relative_intensity": 15, "raman_active": false, "kinetic_energy": "Ba 52%, W 29%, O 17%"}, {"frequency_cm-1": 145, "symmetry": "T1g", "relative_intensity": null, "raman_active": false, "kinetic_energy": "O 100%"}, {"frequency_cm-1": 271, "symmetry": "T2u", "relative_intensity": null, "raman_active": false, "kinetic_energy": "O 100%"}, {"frequency_cm-1": 285, "symmetry": "T1u", "relative_intensity": 100, "raman_active": false, "kinetic_energy": "Mg 51%, O 41%"}, {"frequency_cm-1": 326, "symmetry": "T1u", "relative_intensity": 10, "raman_active": false, "kinetic_energy": "Mg 42%, O 29%, W 29%"}, {"frequency_cm-1": 441, "symmetry": "T2g", "relative_intensity": null, "raman_active": true, "kinetic_energy": "O 100%"}, {"frequency_cm-1": 556, "symmetry": "Eg", "relative_intensity": null, "raman_active": true, "kinetic_energy": "O 100%", "motion": "stretches W–O"}, {"frequency_cm-1": 591, "symmetry": "T1u", "relative_intensity": 39, "raman_active": false, "kinetic_energy": "O 96%", "motion": "stretches W–O"}, {"frequency_cm-1": 811, "symmetry": "A1g", "relative_intensity": null, "raman_active": true, "kinetic_energy": "O 100%", "motion": "stretches W–O"}]}, "measured": ["The measured highest Raman-active phonon that isn't an LO mode is 812 cm⁻¹, by Raman spectroscopy, on a polycrystal (Diao et al., Journal of the American Ceramic Society, 2013).", "A measured frequency includes anharmonicity, which a harmonic one leaves out, and a mode that the measurement doesn't see can lie higher."], "ground_state": {"method": "r²SCAN", "program": "dft", "energy_above_hull_meV_per_atom": 0, "magnetic_order": "none"}, "notes_on_the_results": {"notes": ["The measured lines, matched by symmetry and order, are from Pásztorová et al. (arXiv:2212.06270; at 300 K).", "The Born charges, as means over directions and each element's atoms, are 2.79 for Ba, 2.88 for Mg, 6.54 for W and −2.50 for O. A flat surface's strongest phonon polariton, at which the permittivity is −1, lies at 674 cm⁻¹."]}, "run_times": {"this_property": ["r²SCAN DFPT Γ-point phonons, permittivity and Born charges with their ground state (10 atoms, 4×4×4 k-mesh, 4×4×4 k-mesh for the density and further k-points of its own for the field's response): 27 s on 4 vCPUs (AMD EPYC)."]}}